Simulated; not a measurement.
{"material": "amorphous As₂₃Ga₂₃Ge₂₁Se₃₃", "nominal_atomic_percent": {"As": 23.0, "Ga": 23.0, "Ge": 21.0, "Se": 33.0}, "how_its_cells_were_made": "A learned potential (a NEP) cooled 6 melts of about 100 atoms (starting temperature 1200 K) at 0.7 K/ps, under 0.3 GPa, and another, PET-MAD, annealed them. VASP, in r²SCAN+rVV10 without spin, then relaxed each glass's atoms and volume at 0 K. The melts were cooled under a load, which was chosen to bring six trial glasses near their measured densities. So fast a quench leaves more disorder than a real glass has, and the composition may really crystallise or unmix.", "cell": "Number 2 of 6. One cell's values scatter about the glass's.", "atoms_in_the_cell": {"As": 23, "Ga": 23, "Ge": 21, "Se": 33}, "structure": {"method": "A learned potential's quench, last relaxed in r²SCAN+rVV10 by our DFT code.", "cubic_cell_side_angstrom": 13.487, "positions_angstrom": {"As": [[0.17, 10.72, 8.48], [7.41, 10.5, 11.01], [7.03, 11.61, 0.97], [11.7, 11.02, 5.71], [7.17, 7.9, 0.23], [4.18, 8.84, 10.05], [5.12, 11.12, 7.1], [12.4, 8.71, 7.82], [6.39, 11.37, 4.96], [2.33, 6.94, 8.09], [2.84, 12.87, 9.86], [4.26, 3.09, 5.38], [8.15, 12.45, 12.3], [11.75, 1.27, 9.99], [4.69, 13.06, 4.18], [10.01, 12.7, 1.9], [5.5, 9.7, 0.55], [8.86, 9.59, 3.04], [1.07, 3.55, 10.2], [6.02, 1.41, 5.13], [10.23, 10.34, 1.17], [10.37, 12.79, 9.3], [7.0, 0.2, 8.93]], "Ga": [[2.27, 1.53, 0.55], [12.65, 5.05, 9.82], [2.32, 10.41, 9.66], [0.38, 11.47, 4.69], [12.03, 11.21, 10.3], [7.21, 2.49, 3.25], [8.99, 9.4, 12.64], [2.66, 6.72, 0.07], [10.35, 7.75, 3.57], [10.26, 4.15, 3.81], [12.68, 9.64, 1.37], [2.95, 8.26, 3.42], [5.06, 3.5, 0.15], [4.47, 12.8, 11.66], [11.99, 0.49, 12.26], [0.01, 8.26, 5.65], [11.99, 5.93, 0.19], [6.11, 6.79, 2.24], [6.27, 6.47, 11.86], [5.98, 4.82, 5.65], [6.55, 5.48, 8.45], [1.53, 4.29, 2.73], [9.76, 4.94, 6.06]], "Ge": [[0.13, 3.94, 6.51], [9.91, 2.73, 11.02], [7.15, 11.25, 8.61], [2.84, 5.21, 9.76], [12.5, 8.21, 12.83], [5.24, 13.1, 1.74], [9.9, 11.57, 4.13], [12.71, 1.09, 4.38], [9.83, 8.14, 8.22], [4.64, 13.34, 8.22], [7.36, 2.99, 10.66], [11.77, 13.02, 7.24], [1.34, 2.37, 8.06], [1.09, 6.14, 6.14], [0.18, 0.27, 8.7], [12.37, 13.48, 2.15], [0.15, 7.2, 9.3], [3.86, 6.79, 11.42], [6.55, 0.62, 11.34], [5.11, 10.38, 11.72], [3.8, 2.23, 7.6]], "Se": [[10.85, 1.27, 5.82], [7.85, 3.82, 7.1], [0.43, 11.61, 2.22], [8.27, 12.86, 5.34], [7.24, 5.0, 3.56], [5.49, 6.8, 6.82], [2.62, 5.87, 4.28], [7.81, 6.66, 10.03], [10.19, 5.83, 1.91], [7.15, 4.35, 12.77], [6.36, 1.64, 1.11], [10.94, 4.99, 11.56], [12.97, 11.82, 12.39], [9.93, 1.49, 13.04], [0.81, 5.02, 0.51], [12.72, 7.99, 3.33], [3.34, 2.71, 12.27], [1.22, 0.19, 5.28], [9.52, 2.2, 2.74], [4.78, 3.78, 9.33], [4.27, 5.38, 1.49], [11.52, 4.25, 7.72], [2.21, 8.78, 1.22], [2.76, 2.28, 2.72], [13.27, 1.65, 0.56], [9.39, 7.28, 5.79], [5.3, 8.41, 3.78], [2.0, 9.68, 5.26], [0.88, 8.28, 11.37], [10.86, 8.91, 11.14], [9.09, 10.39, 7.52], [12.94, 3.54, 4.09], [3.25, 12.76, 0.38]]}}, "density": {"method": "The volume that VASP's r²SCAN+rVV10 gave after the learned potential's quench.", "known_error": "It was about 4% under the measured density in 32 chalcogenide glasses and films.", "g_per_cm3": 5.05}, "thermal_conductivity": {"method": "Calculated by the harmonic theory of Allen and Feldman, in r²SCAN+rVV10 without spin, by our plane-wave PAW DFT code. That relaxed the cell's atoms again at its volume, to 0.003 eV/Å, and found its force constants by perturbation theory, at 420 eV and Γ. They were interpolated to 4×4×4 wavevectors. The long-ranged forces of the Born charges are left out in this cell, where the filled and empty levels at that k-point, which may be a defect's, lie within 0.5 eV, and the levels there are smeared by 0.05 eV. A mode's diffusivity sums its couplings to the others by the heat flux, and we gave that sum's delta function a Gaussian's standard deviation of 0.51 meV, which is four spacings of the lower half of the modes. The modes have Bose–Einstein statistics, and the structure is frozen at every temperature. Anharmonicity, the long free paths of sound waves, any electrons' heat and a film's interfaces are left out.", "known_error": "It usually reads low, and it failed its check on changes. For about 35 chalcogenide glasses and films at room temperature, it gave a median of about 0.75 of the measured value, and 0.6 to 1.15 for eight in ten. Most bulk selenides read about 0.7, as did Ge₂Sb₂Te₅, the best-measured film, while one laboratory's films and two Te-rich glasses mostly read high. It followed the changes among bulk Ge–Ga–Se glasses, but among like tellurides it did worse than assuming none. Other temperatures are unchecked, and many such glasses soften or crystallise below 600 K.", "at_300_k_w_per_m_k": 0.247, "along_x_y_and_z_at_300_k_w_per_m_k": [0.223, 0.237, 0.279], "by_temperature_w_per_m_k": {"100 K": 0.213, "150 K": 0.232, "200 K": 0.24, "250 K": 0.244, "300 K": 0.247, "400 K": 0.249, "500 K": 0.25, "600 K": 0.251}}, "run_times": ["r²SCAN+rVV10 relaxation, perturbation theory and Allen–Feldman sums in our DFT code (100 atoms): 2,752 s on 16 vCPUs (AMD EPYC)."]}